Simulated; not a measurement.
{"material": "amorphous SiO₂/largely crystalline HfO₂ with an oxide layer of 50% Eu and 50% Lu, at 10.9×10¹⁴ cations/cm²", "family": "thinner and thicker dipole layers between amorphous silica and largely crystalline hafnia", "design": {"dopant": "Eu", "codopant": "Lu", "share": 50, "cations": 12}, "added_cations_1e14_per_cm2": {"Eu": 5.44, "Lu": 5.44}, "method": "Learned potentials made this structure. NEP89 quenched the two films, and PET-MAD relaxed them, and then, with every mass set to 25 u, melted the middle of the stack at 5000 K, held it at 3200 K for 4.5 ps, cooled it to 1400 K in 9 ps and then to 100 K, and relaxed it. r²SCAN in VASP at 420 eV (PAW, Γ point, dipole correction) then relaxed it for up to 12 steps, towards 0.12 eV/Å. Atoms tagged 0 stayed where the potentials put them, and those tagged 2 moved as one body. A threshold shift is the vacuum step of a blank, which is the same stack with a layer of HfO₂, less this stack's. The learned potential is poor for open 4f shells, so it melted Y in place of Eu, and only the DFT relaxation tells the two apart. There Eu is trivalent, with its 4f electrons held in the core, so their levels are left out of the gap. Our DFT code has no PAW file of Eu, Gd or Yb with 4f in the core, so VASP calculated these cells. The undoped ones are our DFT code's. The blank's layer has as many cations as this one. What HSE06 adds to the blank is taken from a blank with eight. No cell was tested for whether bonds still join the silica to the hafnia.", "check_against_measurements": "At this dose the method failed its check. With La, Al and Y, mean shifts from the blank were 0.37 V off, where predicting no shift gives 0.29, though the three came out in the measured order. From the stack with no layer, which wasn't the check's zero, they were 0.20 V off. The measured values were interpolated or scaled from other doses, and the other elements and quantities are unchecked at this one. No measured shift was compared for Eu. No measured shift was compared for Lu.", "limits": "There is no silicon channel, gate metal or fixed charge, and the layer was put at the interface by hand. The potentials have no explicit long-range electrostatics. PET-MAD's energies favour large dipoles more than r²SCAN's do, so it probably exaggerates differences between layers. The slab's free faces can set its gap. The melt's height is fixed by an assumed volume for each oxide, which the added thickness mostly repeats.", "note": "This is one small glass. Its step scatters from glass to glass by 0.6 to 1.2 V, depending on the layer, so only the mean of many is a prediction. A state's shares are of its weight inside VASP's PAW spheres, and another division would give other shares.", "zero_of_the_shifts": "The blank only adds HfO₂ to HfO₂, which should shift nothing, yet its vacuum step lies 0.41 ± 0.05 V from that of the stack with no layer, for an unknown cause. So the zero of these shifts is unsure by about that much, and those from the blank were mostly more negative than the measured ones.", "threshold_shift_of_all_cells_V": {"mean": -0.545, "standard_error": 0.083, "cells": 128, "mean_from_the_stack_with_no_layer": -0.135}, "r2SCAN": {"vacuum_step_hafnia_less_silica_eV": -1.724, "slab_gap_eV": 3.249, "highest_filled_state_shares": {"Si": 0.0, "O": 0.92, "Hf": 0.02, "Lu": 0.02, "Eu": 0.05}, "lowest_empty_state_shares": {"Si": 0.0, "O": 0.13, "Hf": 0.87, "Lu": 0.0, "Eu": 0.0}, "threshold_shift_V": 0.111, "largest_force_left_eV_per_angstrom": 0.137, "dopants": {"Eu": {"effective_coordination_number": 5.09, "oxygen_bond_angstrom": 2.312, "share_of_its_oxygens_on_Si": 0.58, "share_of_its_oxygens_on_Hf": 0.29}, "Lu": {"effective_coordination_number": 5.1, "oxygen_bond_angstrom": 2.181, "share_of_its_oxygens_on_Si": 0.5, "share_of_its_oxygens_on_Hf": 0.33}}, "Si_O_Si_bridges": 37, "oxygens_on_one_Si": 22, "O_O_bonds": 0}, "structure_from_the_learned_potentials": {"cell_angstrom": [10.5, 10.5, 30.0], "elements": "Si O Si O O Si Si O Si O O O O Si O Si O O O O Si O Si O O Si Si Si O O O O Si O O Si O O O Si O O O Si O Si O O O O O O O Si Si O O O O O O O Si Si Si O Si O O Si O O Hf Hf Hf Hf Hf O O O Hf Hf O Hf Hf O O O O O O Hf O O O O O O Hf Hf O Hf O O O O O O Hf O O O Hf O Hf O Hf Hf O O O O O Hf O Hf O O O O O Hf Hf O Hf Hf O O O O O O O O Lu O Eu O O Eu O O Eu Lu O O Eu O Lu O O Lu O O Lu O O Eu O O Eu O Lu O", "tags": "111100101001000000000101111000010101001010100010101100110001111111110011222122222111221121121212111112121112121222121121221212121221122121112122111111111111111111111111111111", "positions_angstrom": [[7.093, 4.803, 8.854], [4.348, 4.815, 17.227], [3.608, 4.398, 15.858], [0.831, 0.785, 10.335], [0.617, 8.298, 5.528], [5.634, 7.336, 8.209], [4.831, 3.288, 10.494], [6.863, 6.361, 8.659], [8.761, 9.362, 10.76], [8.092, 10.269, 7.605], [0.619, 5.64, 5.664], [5.181, 7.865, 9.658], [3.835, 1.949, 5.038], [0.667, 4.243, 6.494], [4.625, 6.351, 7.383], [8.202, 0.136, 6.01], [4.425, 3.103, 7.28], [7.179, 9.641, 5.198], [0.771, 4.534, 8.093], [8.822, 2.155, 8.239], [4.677, 1.736, 8.118], [5.783, 4.092, 9.482], [8.435, 2.931, 6.872], [2.268, 9.326, 9.75], [5.588, 2.553, 11.679], [2.822, 5.605, 11.353], [1.63, 9.511, 14.418], [1.352, 7.004, 6.124], [7.817, 1.752, 5.887], [5.42, 7.312, 5.037], [9.778, 3.491, 6.172], [10.008, 9.183, 9.777], [3.579, 0.453, 5.681], [7.433, 2.499, 19.688], [2.006, 3.444, 6.062], [4.897, 7.973, 11.255], [9.753, 10.49, 5.53], [1.272, 7.04, 7.758], [3.67, 6.962, 11.583], [5.799, 8.831, 5.603], [4.703, 9.568, 11.521], [2.869, 7.014, 5.576], [4.311, 1.718, 19.745], [7.788, 0.97, 8.653], [6.238, 1.427, 8.442], [0.658, 9.84, 6.026], [9.203, 5.682, 12.22], [2.009, 0.063, 5.472], [8.234, 4.961, 9.996], [0.725, 9.852, 7.635], [7.838, 0.192, 10.104], [8.268, 7.759, 10.816], [3.978, 0.544, 7.259], [3.627, 3.347, 5.884], [8.796, 4.202, 12.906], [1.236, 7.91, 14.601], [5.976, 8.555, 7.196], [4.214, 4.76, 5.285], [7.401, 4.099, 7.395], [1.782, 5.384, 12.513], [8.843, 10.046, 12.22], [4.043, 2.063, 9.626], [0.61, 3.45, 18.276], [1.037, 5.926, 8.906], [8.969, 6.261, 10.694], [3.833, 4.265, 11.331], [0.865, 9.958, 9.308], [9.829, 5.846, 15.959], [4.566, 9.791, 5.12], [4.319, 6.324, 5.78], [10.346, 6.392, 9.878], [2.322, 5.66, 9.815], [6.898, 4.329, 23.431], [9.486, 2.576, 24.53], [4.235, 9.578, 24.523], [9.786, 6.828, 17.627], [9.488, 9.576, 24.527], [8.339, 0.829, 24.955], [5.489, 6.077, 22.947], [2.768, 6.078, 23.142], [1.652, 4.329, 23.434], [4.49, 5.966, 20.959], [3.955, 8.241, 17.842], [5.735, 2.603, 20.86], [9.485, 6.075, 24.529], [5.53, 4.332, 24.906], [2.181, 2.86, 18.465], [6.774, 4.374, 21.386], [0.279, 7.831, 24.896], [6.433, 9.539, 18.756], [5.836, 5.892, 19.536], [1.652, 7.829, 23.426], [4.326, 8.176, 20.665], [8.338, 4.329, 24.958], [2.349, 9.867, 15.871], [0.278, 4.324, 24.904], [8.152, 5.67, 18.459], [1.55, 4.18, 21.346], [5.972, 9.331, 20.663], [9.104, 2.554, 20.857], [9.368, 0.564, 20.914], [6.901, 7.824, 23.428], [8.595, 1.499, 14.167], [2.765, 2.581, 23.146], [9.126, 8.509, 16.973], [9.591, 7.103, 20.014], [6.47, 6.726, 16.482], [0.24, 2.571, 22.948], [6.299, 5.166, 17.649], [8.02, 6.075, 23.136], [1.32, 8.003, 21.181], [5.486, 2.587, 22.947], [6.902, 0.829, 23.428], [2.765, 9.579, 23.134], [0.632, 5.894, 20.632], [5.528, 0.83, 24.895], [5.722, 8.77, 16.843], [2.635, 8.156, 19.344], [8.339, 7.822, 24.955], [9.374, 4.646, 20.99], [8.014, 2.58, 23.141], [3.088, 7.832, 24.953], [1.712, 0.96, 21.338], [4.236, 2.58, 24.532], [7.02, 7.752, 21.274], [1.649, 0.828, 23.428], [2.236, 1.859, 12.572], [3.088, 0.827, 24.954], [5.379, 0.999, 13.714], [0.237, 9.58, 22.942], [5.529, 7.829, 24.899], [0.48, 9.96, 20.8], [2.551, 2.644, 20.444], [3.088, 4.332, 24.963], [4.237, 6.079, 24.532], [7.929, 5.987, 20.421], [5.488, 9.574, 22.939], [1.294, 7.437, 17.982], [6.451, 0.736, 21.35], [4.12, 3.959, 20.961], [0.244, 6.074, 22.949], [0.492, 5.009, 18.745], [0.279, 0.824, 24.902], [8.011, 9.576, 23.146], [0.671, 5.711, 14.298], [0.047, 3.066, 16.856], [3.052, 1.046, 17.125], [2.726, 9.702, 13.234], [8.676, 2.924, 11.906], [4.03, 2.675, 13.454], [5.042, 0.299, 16.91], [6.92, 3.405, 16.954], [6.086, 6.28, 14.308], [8.757, 3.02, 15.722], [2.724, 6.186, 20.084], [3.297, 2.786, 15.706], [0.029, 1.565, 12.658], [0.333, 10.452, 14.234], [6.736, 1.36, 17.858], [10.094, 3.795, 13.851], [6.741, 9.272, 15.168], [2.859, 0.24, 11.198], [8.389, 1.067, 16.789], [4.586, 4.683, 14.543], [4.899, 9.462, 13.751], [2.323, 5.396, 15.658], [5.876, 7.627, 12.552], [7.234, 1.268, 12.481], [0.016, 2.557, 19.534], [7.553, 4.523, 13.911], [8.84, 10.013, 15.393], [1.705, 9.941, 19.208], [2.627, 7.514, 16.251], [4.502, 7.917, 15.24]]}, "structure_after_r2SCAN": {"cell_angstrom": [10.5, 10.5, 30.0], "elements": "Si O Si O O Si Si O Si O O O O Si O Si O O O O Si O Si O O Si Si Si O O O O Si O O Si O O O Si O O O Si O Si O O O O O O O Si Si O O O O O O O Si Si Si O Si O O Si O O Hf Hf Hf Hf Hf O O O Hf Hf O Hf Hf O O O O O O Hf O O O O O O Hf Hf O Hf O O O O O O Hf O O O Hf O Hf O Hf Hf O O O O O Hf O Hf O O O O O Hf Hf O Hf Hf O O O O O O O O Lu O Eu O O Eu O O Eu Lu O O Eu O Lu O O Lu O O Lu O O Eu O O Eu O Lu O", "tags": "111100101001000000000101111000010101001010100010101100110001111111110011222122222111221121121212111112121112121222121121221212121221122121112122111111111111111111111111111111", "positions_angstrom": [[7.118, 4.808, 8.834], [4.453, 4.713, 17.212], [3.728, 4.293, 15.833], [0.915, 0.739, 10.3], [0.617, 8.298, 5.528], [5.634, 7.336, 8.209], [4.88, 3.271, 10.476], [6.863, 6.361, 8.659], [8.798, 9.266, 10.712], [8.092, 10.269, 7.605], [0.619, 5.64, 5.664], [5.162, 7.876, 9.621], [3.835, 1.949, 5.038], [0.667, 4.243, 6.494], [4.625, 6.351, 7.383], [8.202, 0.136, 6.01], [4.425, 3.103, 7.28], [7.179, 9.641, 5.198], [0.771, 4.534, 8.093], [8.822, 2.155, 8.239], [4.677, 1.736, 8.118], [5.834, 4.08, 9.48], [8.435, 2.931, 6.872], [2.336, 9.28, 9.7], [5.664, 2.494, 11.612], [2.904, 5.59, 11.291], [1.76, 9.341, 14.22], [1.352, 7.004, 6.124], [7.817, 1.752, 5.887], [5.42, 7.312, 5.037], [9.778, 3.491, 6.172], [10.08, 9.131, 9.777], [3.579, 0.453, 5.681], [7.522, 2.245, 19.382], [2.006, 3.444, 6.062], [4.955, 7.957, 11.212], [9.753, 10.49, 5.53], [1.272, 7.04, 7.758], [3.717, 6.963, 11.561], [5.799, 8.831, 5.603], [4.854, 9.57, 11.467], [2.869, 7.014, 5.576], [4.464, 1.523, 19.476], [7.788, 0.97, 8.653], [6.238, 1.427, 8.442], [0.658, 9.84, 6.026], [9.174, 5.635, 12.178], [2.009, 0.063, 5.472], [8.329, 4.935, 9.891], [0.725, 9.852, 7.635], [7.902, 0.147, 10.081], [8.294, 7.678, 10.696], [3.978, 0.544, 7.259], [3.627, 3.347, 5.884], [8.89, 4.096, 12.772], [1.359, 7.743, 14.423], [5.976, 8.555, 7.196], [4.214, 4.76, 5.285], [7.401, 4.099, 7.395], [1.816, 5.333, 12.397], [8.84, 9.846, 12.207], [4.054, 2.061, 9.622], [0.722, 3.271, 18.028], [1.11, 5.909, 8.901], [9.036, 6.21, 10.639], [3.936, 4.278, 11.325], [0.923, 9.912, 9.287], [9.876, 5.668, 15.78], [4.566, 9.791, 5.12], [4.319, 6.324, 5.78], [10.467, 6.348, 9.938], [2.443, 5.631, 9.738], [7.1, 4.11, 23.168], [9.687, 2.357, 24.267], [4.437, 9.36, 24.26], [9.919, 6.648, 17.449], [9.69, 9.357, 24.264], [8.54, 0.611, 24.692], [5.691, 5.858, 22.684], [2.969, 5.859, 22.879], [1.853, 4.11, 23.171], [4.588, 5.791, 20.743], [4.086, 8.102, 17.666], [5.907, 2.376, 20.596], [9.686, 5.856, 24.266], [5.731, 4.113, 24.643], [2.258, 2.667, 18.37], [7.092, 4.041, 21.138], [0.481, 7.612, 24.633], [6.582, 9.326, 18.557], [6.016, 5.644, 19.416], [1.854, 7.611, 23.163], [4.501, 7.942, 20.448], [8.539, 4.11, 24.695], [2.452, 9.672, 15.692], [0.48, 4.106, 24.641], [8.293, 5.475, 18.28], [1.732, 3.974, 21.098], [6.136, 9.116, 20.439], [9.172, 2.399, 20.575], [9.58, 0.438, 20.756], [7.102, 7.605, 23.165], [8.792, 1.418, 14.004], [2.966, 2.362, 22.883], [9.278, 8.328, 16.817], [9.755, 6.896, 19.802], [6.58, 6.568, 16.394], [0.442, 2.352, 22.685], [6.436, 4.984, 17.506], [8.221, 5.856, 22.873], [1.501, 7.824, 20.94], [5.688, 2.368, 22.684], [7.104, 0.61, 23.165], [2.966, 9.361, 22.872], [0.789, 5.68, 20.374], [5.73, 0.612, 24.632], [5.866, 8.578, 16.683], [2.768, 7.953, 19.132], [8.54, 7.603, 24.692], [9.584, 4.453, 20.755], [8.216, 2.362, 22.878], [3.29, 7.614, 24.69], [1.902, 0.758, 21.095], [4.437, 2.362, 24.269], [7.218, 7.564, 21.041], [1.851, 0.61, 23.165], [2.434, 1.76, 12.465], [3.29, 0.608, 24.691], [5.533, 0.883, 13.702], [0.439, 9.361, 22.679], [5.731, 7.61, 24.636], [0.64, 9.786, 20.556], [2.765, 2.46, 20.278], [3.29, 4.113, 24.7], [4.439, 5.861, 24.269], [8.104, 5.778, 20.23], [5.689, 9.356, 22.676], [1.434, 7.262, 17.79], [6.621, 0.526, 21.11], [4.334, 3.761, 20.783], [0.446, 5.855, 22.686], [0.633, 4.831, 18.508], [0.48, 0.605, 24.639], [8.213, 9.357, 22.883], [0.791, 5.569, 14.202], [0.252, 2.931, 16.56], [3.163, 0.792, 17.068], [2.895, 9.555, 13.088], [8.768, 2.875, 11.717], [4.193, 2.585, 13.446], [5.198, 0.087, 16.687], [7.031, 3.254, 16.741], [6.293, 6.177, 14.17], [8.902, 2.885, 15.526], [2.868, 5.975, 19.832], [3.44, 2.677, 15.71], [0.2, 1.527, 12.468], [0.492, 10.293, 13.976], [6.859, 1.22, 17.556], [10.232, 3.711, 13.661], [6.881, 9.026, 14.994], [3.0, 0.155, 11.132], [8.529, 0.935, 16.557], [4.746, 4.605, 14.556], [5.046, 9.369, 13.685], [2.438, 5.27, 15.557], [5.977, 7.582, 12.442], [7.339, 1.166, 12.364], [-0.061, 2.386, 19.16], [7.669, 4.275, 13.838], [9.004, 9.825, 15.145], [1.888, 9.773, 18.98], [2.775, 7.397, 16.061], [4.626, 7.79, 15.103]]}, "run_times": ["melt and quench of 2 cells with the learned potential PET-MAD, 64 runs (174 atoms): 2,977 to 5,186 s each on 4 vCPUs (AMD EPYC, Intel Xeon).", "r²SCAN relaxation in VASP, 128 runs (174 atoms): 2,202 to 7,858 s each on 16 vCPUs (AMD EPYC, Intel Xeon).", "HSE06 single point in VASP, 4 runs (174 atoms): 1,638 to 2,605 s each on 16 vCPUs (AMD EPYC, Intel Xeon)."]}